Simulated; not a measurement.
{"formula": "NaBS2", "space_group": "R-3c", "property": "point defect", "of": {"defect": "Cl on S's site", "site": ["S", "18e", 0.2354, 0, 0.25]}, "method": {"name": "r²SCAN supercell at one k-point, searched from several starting structures in PBEsol, corrected for its size, and set against HSE06's band edges", "program": "VASP 6.6.1, with our DFT code for the band edges and the permittivity, and pydefect 0.10.1 for the correction"}, "notes": ["Cl₂ is taken as no richer than at 1000 K and 1 bar, and all else is at 0 K.", "The remaining notes are on the crystal's structure and ground state.", "The gap in r²SCAN is typically 20 to 30% too narrow, by our tests."], "caution": "Some of these results are doubtful; see the notes after them.", "structure": {"cell": {"a": 15.09, "c": 7.475}, "sites": [["Na", "18e", 0.4624, 0, 0.25], ["B", "18e", 0.1182, 0, 0.25], ["S", "18e", 0.2354, 0, 0.25], ["S", "18e", 0.8764, 0, 0.25]], "relaxed_in": "r²SCAN", "starting_structure": "a measured one from the Crystallography Open Database"}, "values": {"host_band_gap_eV": 3.5, "stable_charges": [1, 0], "further_charges_may_be_stable": true, "transition_levels": [{"charges": "+1/0", "above_valence_band_eV": 2.29, "below_conduction_band_eV": 1.21, "kind": "electron localised at the defect"}], "formation_energy_with_fermi_level_at_valence_band_top_eV": {"+1": 0.0, "0": 2.29, "-1": 5.85}, "formation_energy_with_fermi_level_in_mid_gap_eV": 1.75, "growth_for_these_energies": {"favours_the_defect": "most", "chemical_potentials_from_elements_at_0_K_eV": {"Cl": -2.46, "S": -0.78}, "in_equilibrium_with": ["solid Na₃BS₃ from the Materials Project", "solid Na₃B₅S₉ from the Materials Project", "solid NaCl from the Materials Project", "solid Na₄B₉S₉ (structure by analogy)"]}, "unpaired_electrons": {"+1": 0, "0": 1}, "capture_of_a_carrier": {"charge_before": 0, "captures": "hole", "zero_phonon_line_eV": 2.29, "relaxation_energy_eV": 0.83, "mean_phonon_energy_meV": 57, "huang_rhys_factor": 14.5, "classical_barrier_to_nonradiative_capture_eV": 0.63, "emission_peak_if_radiative_eV": 1.45, "emission_width_at_300_K_eV": 0.57}}, "ground_state": {"method": "r²SCAN", "program": "our DFT code", "energy_above_hull_meV_per_atom": 3, "magnetic_order": "none"}, "notes_on_the_results": {"notes": ["Charges from +1 to −1 were calculated, in a supercell of 48 atoms whose images lie 10.0 Å apart. There, at one mean-value k-point, away from Γ, VASP relaxed 13 defect structures with PBEsol, and then, with r²SCAN, the best at each charge that the defect held. A relaxation stops, often at its first step in the second functional, once it is predicted to gain under 4 meV more in the first or 8 meV in the second, and that gain is counted. One that runs out of steps may have up to 50 meV left. The size correction (after Kumagai and Oba) uses a static permittivity of 7.4 to 9.5 by axis. Of two sites it is on the one that is lowest at a charge of +1, by 1.26 eV in PBEsol. Its other charges were started only there, and on another site its levels may differ.", "Aligned by the mean electrostatic potential, HSE06's valence-band top lies 0.42 eV below r²SCAN's, and its conduction-band bottom 0.21 eV above r²SCAN's, whose gap is 2.87 eV with the supercell's settings. Unless it is said below, a deep level stays put while those edges move, so its depth changes by that edge's shift.", "At the level (+1/0) the electron is localised on a single B (one with 1 Cl and 2 S neighbours). Its energy is taken from the orbital that it fills, in the distorted cell with that orbital empty, since r²SCAN would spread it out, and moves with the conduction-band bottom from r²SCAN to HSE06. It isn't known whether the defect can turn negative, since no starting structure put a second electron into the first one's distortion.", "At a charge of +1, it has 1 B at 1.78 Å, where S had 1 B at 1.77 Å. At a charge of 0 the defect has the localised electron. 52% of its orbital is on one B, with 10% on one Cl and 14% in all on two S nearby. The B's bond to Cl, of 1.78 Å, lengthens by 0.07 Å, and its 2 bonds to S, of 1.78 Å, lengthen by 0.04 Å. The B moves 0.34 Å out of the plane of those three.", "At a charge of −1 it or the atoms near it can rearrange, but the best such structure that was found misses being stable by 0.07 eV where it comes nearest: it has 5 Na at 2.70 to 3.20 Å, 1 B at 2.98 Å and 1 S at 3.20 Å, where S had 1 B at 1.77 Å and 2 Na at 2.95 to 3.05 Å, and lies 1.0 Å off the site, and one B atom has moved 0.9 Å off its site.", "These energies put the crystal 3 meV per atom above its competing phases of other formulas, which is within the functional's error, so it is taken as level with them, which narrows the chemical potentials' range or fixes them.", "At a charge of 0 the defect can capture a hole from the valence-band top, which frees 2.29 eV. The atoms then move, by 3.1 amu^½ Å in mass-weighted distance, and give 0.83 eV to phonons, so the emission peaks at 1.45 eV. Of that relaxation, 0.26 eV is the correction for the cell's size, mostly for the ions' polarisation beyond it. The motion and its forces are only those within the cell. By the forces that set off that motion, the phonons' mean energy is 57 meV, and so the Huang–Rhys factor is 15. That makes the band 0.52 eV wide at half its height in the cold, and 0.57 eV at 300 K. The two states' parabolas cross 0.63 eV up, which is the classical barrier to capture without light. Any error in HSE06's gap passes into these energies. Stiff modes rule the phonons' mean energy, so the Huang–Rhys factor is a lower bound. In our tests in GaN, this method's emission peaks were 0.15 to 0.9 eV too low.", "Only the nearest neighbours are listed, so longer bonds may be left out. HSE06 often makes so wide a gap too narrow, by a few tenths of an eV or, in the widest, by over 2 eV, so levels may lie further from one edge or both than is given, and one just inside the true gap may be missed. The edges' error also passes into the formation energies of charged states, and of those with a shallow or localised carrier."], "on_the_method": {"known_error": "Twenty donors' levels were 0.15 eV from measured ones on average, but the seven deeper than 0.1 eV were 0.4 off and the worst 1.4; formation energies were 0.5 eV off for Schottky and Frenkel pairs, nearly all in halides, and a like calculation of neutral oxygen vacancies was 0.8 eV off."}}, "run_times": {"this_property": ["Our DFT code, r²SCAN single point (24 atoms, 3×3×3 k-mesh): 10 s on 4 vCPUs (Intel Xeon).", "Our DFT code, HSE06 single point with band energies (24 atoms, 3×3×3 k-mesh, bands at 2 k-points): 94 s on 16 vCPUs (Intel Xeon).", "Our DFT code, r²SCAN single point with band energies (24 atoms, 54 k-points, bands at 4 k-points): 15 s on 4 vCPUs (Intel Xeon).", "Our DFT code, r²SCAN DFPT Γ-point phonons, permittivity and Born charges with their ground state (24 atoms, 32 k-points, further k-points of its own for the field's response): 1.8 min on 16 vCPUs (Intel Xeon).", "pydefect, finite-size charge corrections, 15 runs: 2 to 5 s each on 4 vCPUs (AMD EPYC), summing to 41 s.", "Its runs, timed or not, include those on the perfect crystal, and any on an element, but not those behind its hull of competing phases."]}}